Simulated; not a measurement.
{"formula": "Sc3Au2Ga4", "space_group": "C2/m", "property": "plasma frequency and Fermi velocity", "method": {"name": "r²SCAN", "program": "The DFT code and BoltzTraP2 26.3.1", "known_error": "In our tests on 28 metals, its plasma frequencies missed the measured ones by 13% in the median and were mostly too high, most of all in the magnets Fe and FeSn, at 1.7 and 2.6 times the measured."}, "notes": ["BoltzTraP2 interpolated the bands from 988 irreducible k-points. The sums over the Fermi surface are at 300 K, without spin–orbit coupling. The plasma frequency is Drude's, unscreened. All electrons are taken to have one mean free path λ, which isn't calculated. Correlations that make electrons heavier are left out."], "structure": {"cell": {"a": 10.125, "b": 4.373, "c": 8.155, "beta": 115.04}, "sites": [["Sc", "2a", 0, 0, 0], ["Sc", "4i", 0.3287, 0, 0.342], ["Au", "4i", 0.3936, 0, 0.7267], ["Ga", "4i", 0.0284, 0, 0.3652], ["Ga", "4i", 0.2543, 0, 0.9227]], "relaxed_in": "r²SCAN", "starting_structure": "a calculated one from the Alexandria database"}, "values": {"plasma_frequency_eV": 3.17, "rms_fermi_velocity_1e5_m_per_s": 4.11, "resistivity_times_mean_free_path_1e-16_ohm_m2": 22.2, "lowest_plasma_frequency_eV": 2.61, "highest_plasma_frequency_eV": 3.9, "resistivity_times_mean_free_path_along_best_axis_1e-16_ohm_m2": 15.0, "resistivity_times_mean_free_path_along_worst_axis_1e-16_ohm_m2": 32.1}, "ground_state": {"method": "r²SCAN", "program": "dft", "energy_above_hull_meV_per_atom": 16, "magnetic_order": "none"}, "notes_on_the_results": {"notes": ["The plasma frequency is 3.90 eV at 11° from the normal to the bc plane, 2.86 at 11° from c and 2.61 along b, with a root mean square of 3.17. On their own k-mesh, these sums have 0.42 states per eV and atom at the Fermi level.", "The resistivity times λ is 15.0 × 10⁻¹⁶ Ω m² at 13° from the normal to the bc plane, 26.8 at 13° from c and 32.1 along b, with a harmonic mean of 22.2."]}, "run_times": {"this_property": ["r²SCAN single point with band energies, 5 runs (9 atoms, 288 k-points): from 13 s (bands at 124 k-points) to 17 s (bands at 320 k-points) on 16 vCPUs (AMD EPYC), summing to 76 s.", "BoltzTraP2, band interpolation and Boltzmann transport, 3 runs (9 atoms, 6 bands): from 3 s (124 irreducible k-points) to 7 s (988 irreducible k-points) on 4 vCPUs (AMD EPYC), summing to 14 s.", "Together these used 21 vCPU-minutes."]}}